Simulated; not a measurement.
{"formula": "Np3S5", "space_group": "Pnma", "property": "a calculation that gave no result", "of": {"calculation": "a calculation of field gradients", "settings": {"element": "S", "spin_orbit": false}}, "method": {"name": "a calculation of field gradients, for the crystal as relaxed in r²SCAN", "program": "dft"}, "notes": ["The remaining notes are on the crystal's structure and ground state.", "A partly filled 5f shell has several states in r²SCAN, and a calculation can end in one that is up to 0.1 eV per atom above the lowest, with another gap and another ranking of the magnetic orders.", "The ground state's moments on neptunium are the spins alone, without the orbital moments that spin–orbit coupling brings. The real moments on neptunium, and their order, may be quite different, or they may vanish.", "r²SCAN puts the filled 5f levels of neptunium too high and the empty ones too low, so the real gap may be much wider than r²SCAN's.", "The ground state's band edges weren't searched for again with spin–orbit coupling, so its gap with that may be too wide. The ground state's two gaps alone don't show whether spin–orbit coupling has inverted the bands.", "With spin–orbit coupling a gap in r²SCAN is usually too narrow, unless the bands are inverted, so it needn't be nearer the real one than the gap without.", "r²SCAN can choose the wrong magnetic order, or give one to a crystal that really has none."], "caution": "The crystal's structure or ground state is in some doubt; see the notes after the results.", "structure": {"cell": {"a": 11.858, "b": 8.094, "c": 7.486}, "sites": [["Np", "4c", 0.0052, 0.25, 0.06], ["Np", "8d", 0.1761, 0.0026, 0.522], ["S", "4c", 0.0012, 0.25, 0.4563], ["S", "4c", 0.1883, 0.25, 0.8341], ["S", "4c", 0.2877, 0.25, 0.3081], ["S", "8d", 0.0967, 0.5373, 0.1665]], "relaxed_in": "r²SCAN", "starting_structure": "a measured one from the Crystallography Open Database"}, "ground_state": {"method": "r²SCAN", "program": "dft", "energy_above_hull_meV_per_atom": 0, "magnetic_order": "ferromagnetic", "kind_of_order_is_decided_in_this_method": false}, "notes_on_the_results": {"notes": ["The electrons settled in another state when they were calculated again.", "The remaining notes are on the crystal's structure and ground state.", "The magnetic order is undecided, since the runs disagree on how the lowest states rank.", "The magnetic order is in doubt, since the runs that ranked the orders may have filled the orbitals differently."]}, "run_times": {"this_calculation": ["r²SCAN single point with electric field gradients, 3 runs (32 atoms, 72 k-points, spin-polarised): 22 to 25 min each on 16 vCPUs (AMD EPYC), summing to 71 min."]}}